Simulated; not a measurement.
{"formula": "TmIr2", "space_group": "Fd-3m", "property": "surface energy and work function", "of": {"face": "(1 1 1)", "terminations": ["Ir, with Tm at 0.54 Å beneath it as cut", "Tm, with 3 Ir at 1.62 Å beneath it as cut"]}, "method": {"name": "r²SCAN on a slab", "program": "our DFT code", "known_error": "In our r²SCAN tests, work functions were 0.2 eV too low on average and up to 0.7 (37 faces of 16 crystals), and five elements' mean surface energies within 21% of measurement; compounds' are untested."}, "notes": ["The surface stress is rough: in our test on one face of a metal, it went from 0.8 to 1.9 N/m with the mesh and the thickness.", "The cut breaks 37.2 Tm–Ir (3.10 Å), 12.4 Ir–Ir (2.64 Å) and 12.4 Tm–Tm (3.24 Å) bonds per nm², for the two new faces together.", "The slab's two sides differ, so its energy and stress are their means, and any pair of numbers is in the order of the terminations.", "The slab is bare and stoichiometric. A learned potential (PET-OMat) chose its cut and starting positions, from which r²SCAN relaxed it, with its middle held. A reconstruction may have been missed, and no other thickness was tried.", "The values leave out spin–orbit coupling.", "The remaining notes are on the crystal's structure and ground state.", "A real form can lie above another if it is made at high pressure or temperature. DFT can also misrank two forms, as r²SCAN puts rutile above anatase, and hcp Co above bcc.", "Tm is calculated as trivalent, with its 4f electrons held in the core, so their moment and levels are left out. Its PAW file is pslibrary's, regenerated with an added f projector that was set by agreement with VASP.", "The ground state's values with spin–orbit coupling are our DFT code's without it, plus the changes that VASP finds in r²SCAN, since our DFT code can't add it with our PAW files that hold 4f electrons in the core."], "caution": "The crystal's structure or ground state is in some doubt; see the notes after the results.", "values": {"mean_surface_energy_J_per_m2": 2.3, "work_function_eV": [3.52, 2.25], "mean_tensile_surface_stress_averaged_over_directions_N_per_m": 3.2, "outer_atoms_move_out_from_slab_middle_A": [{"Ir": -0.08}, {"Tm": -0.31}]}, "structure": {"origin_choice": 2, "cell": {"a": 7.478}, "sites": [["Tm", "8a", 0.125, 0.125, 0.125], ["Ir", "16d", 0.5, 0.5, 0.5]], "relaxed_in": "r²SCAN", "starting_structure": "a measured one from the Crystallography Open Database", "slab": {"atoms": 24, "thickness_A": 17.3, "surface_cell": {"a": 5.29, "b": 5.29, "gamma": 120.0}}}, "ground_state": {"method": "r²SCAN", "program": "our DFT code", "energy_above_hull_meV_per_atom": 14, "magnetic_order_without_4f_moments": "none"}, "notes_on_the_results": {"notes": ["Another cut of this face gives 2.26 J/m², as the mean of its two sides.", "Another cut of this face gives 2.27 J/m².", "The remaining notes are on the crystal's structure and ground state.", "The crystal lies 14 meV per atom above another structure of this formula, one from OQMD in space group P6_3/mmc.", "Spin–orbit coupling takes the ground state's density of states at the Fermi level from 0.54 to 0.65 per eV per atom."]}, "run_times": {"this_property": ["The learned potential PET-OMat, first guess at the structure, which DFT may not use (6 atoms): 8 s on 4 vCPUs (Intel Xeon).", "The learned potential PET-OMat, screening and relaxations of candidate slabs, 3 runs (at most 112 atoms): from 40 s (1 face) to 2.0 min (7 faces) on 16 vCPUs, summing to 3.4 min.", "Our DFT code, r²SCAN relaxation in a fixed cell, 6 runs (cell with vacuum): from 31 s (24 atoms, 49 k-points, 5 steps) to 1.7 min (30 atoms, 28 k-points, 6 steps) on 16 vCPUs (AMD EPYC), summing to 7.2 min.", "Our DFT code, r²SCAN single point, 7 runs: from 33 s (24 atoms, 121 k-points, cell with vacuum) to 1.8 min (30 atoms, 66 k-points, cell with vacuum) on 16 vCPUs (AMD EPYC), summing to 8.5 min.", "Our DFT code, r²SCAN single point, 2 runs (6 atoms): 55 s (1,936 k-points) and 91 s (1,914 k-points) on 4 vCPUs (AMD EPYC).", "Our DFT code, r²SCAN relaxation in a fixed cell, 2 runs (cell with vacuum, 6 steps): 2.0 min (60 atoms, 21 k-points) and 2.1 min (48 atoms, 28 k-points) on 16 vCPUs.", "Our DFT code, r²SCAN single point (60 atoms, 44 k-points, cell with vacuum): 7 s on one H100 GPU.", "Our DFT code, r²SCAN single point, 2 runs: 3.5 min (12 atoms, 1,276 k-points) and 5.8 min (48 atoms, 66 k-points, cell with vacuum) on 16 vCPUs (Intel Xeon).", "Our DFT code, r²SCAN single point, 3 runs: from 32 s (6 atoms, 2,178 k-points) to 5.2 min (12 atoms, 1,056 k-points) on 4 vCPUs, summing to 7.5 min.", "Together these used 9.4 vCPU-hours and 7 s of an H100.", "These runs were for 8 cuts of its faces together."]}}